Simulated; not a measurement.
{"formula": "TaMo3", "space_group": "P2_1/m", "property": "optical response and colour of a metal", "method": {"name": "r²SCAN", "program": "dft", "known_error": "In our tests on 21 metals, its reflectance near 633 nm missed the measured one by 4 percentage points in the median, but by 19 to 28 in copper, TiN and AuAl₂, and in an earlier test by 38 in VN."}, "notes": ["The spectrum is that of independent particles, without local fields or spin–orbit coupling. The free electrons' damping isn't calculated, but taken as 0.1 eV. The transitions between bands are smeared by 0.1 eV, and their lifetimes, which would smooth peaks and dips, are left out.", "A reflectance is a flat surface's at normal incidence, and the colour is that of its mirror reflection in daylight. They and ε are means over polarisations. The film is free-standing and has that mean ε, and the sunlight is AM1.5G. The sphere is far smaller than the wavelength, and a value for a range is a mean over photon energy.", "The lowest plasmon is taken as the first energy at which ε₁ rises through zero with an ε₂ under 2, or under 5 if that zero is sharp. The strongest peak of energy loss can lie far higher. Over 8 eV ε₁ often grazes zero, so the plasmon can be many eV wide, and another zero could have counted. Its energy hasn't been tested against measurement."], "structure": {"cell": {"a": 5.286, "b": 4.505, "c": 5.509, "beta": 100.12}, "sites": [["Ta", "2e", 0.123, 0.25, 0.1849], ["Mo", "2e", 0.1283, 0.25, 0.6859], ["Mo", "2e", 0.6176, 0.25, 0.9369], ["Mo", "2e", 0.6311, 0.25, 0.4409]], "relaxed_in": "r²SCAN", "starting_structure": "a calculated one from the Alexandria database"}, "values": {"unscreened_plasma_energy_of_free_electrons_eV": 6.48, "least_unscreened_plasma_energy_over_polarisations_eV": 6.25, "polarisation_of_plasmon_and_onset": "none, as they are those of the mean ε", "lowest_plasmon_eV": 10.99, "interband_onset_eV": null, "reflectance_percent": {"450 nm": 59, "550 nm": 58, "633 nm": 60, "650 nm": 60}, "permittivity_at_633_nm": {"ε1": -1.5, "ε2": 28}, "interband_ε2": {"0.5 eV": 73, "0.75 eV": 47, "1 eV": 40, "1.25 eV": 39, "1.5 eV": 34, "2 eV": 27, "3 eV": 23, "5 eV": 21}, "plasmonic_quality_−ε1/ε2_at_633_nm": 0.05, "colour_CIELAB": {"L*": 81, "a*": 1, "b*": -1, "C*": 1}, "sunlight_absorbed_by_an_opaque_piece_percent": 34, "daylight_through_a_10_nm_film_percent": 16, "width_of_hyperbolic_range_eV": 0.0, "absorption_of_a_small_sphere_in_water_um2_per_um3": {"400 to 700 nm": 9.9, "700 to 1350 nm": 3.8}, "mean_interband_ε2_from_800_to_2500_nm": 43}, "ground_state": {"method": "r²SCAN", "program": "dft", "energy_above_hull_meV_per_atom": 7, "magnetic_order": "none"}, "notes_on_the_results": {"notes": ["The free electrons' plasma energy is 6.48 eV (6.6 along c, 6.6 along b and 6.3 perpendicular to the bc plane). The mean ε₁ first rises through zero at 2.08 eV, but with an ε₂ of 27 that is too damped to count as a plasmon. The lowest zero that is sharp, or has little loss, is the plasmon at 10.99 eV.", "The mean ε₂ of the transitions between bands is already over 1 at 0.3 eV, the lowest energy that is looked at, so no onset is given. A clear window, in which it stays under 1 just above the plasmon, is looked for only where the plasmon lies under 5 eV.", "At 633 nm, by axis, ε is −3.0 + 28i at 5° from a, −1.9 + 27i along b and 0.49 + 28i nearly perpendicular to the ab plane.", "The absorption of a small sphere of it in water has no strong, clear peak between 0.5 and 5 eV, but rises to 24 μm² per μm³ by 5 eV. The sphere's plasmon needs ε₁ near −3.5 and a small ε₂.", "From 3.47 eV to 4.22 eV, ε₁ is negative for one polarisation and positive for another, and that is the widest of several such stretches. But to count as hyperbolic it has to be larger in size than ε₂ in both, and no such range is 0.05 eV wide. Within that stretch it comes nearest at 3.60 eV, where ε is −0.69 + 20i at 25° from c and 0.71 + 20i at 15° from a."]}, "run_times": {"this_property": ["r²SCAN single point with independent-particle optics (8 atoms, 480 k-points, 240-point k-mesh for the optics, 138 bands, k·p interpolation between the k-points): 3.8 min on 4 vCPUs (Intel Xeon)."]}}